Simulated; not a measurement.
{"formula": "K4Y3InS8", "space_group": "R-3m", "property": "relaxed structure and formation energy", "method": {"name": "r²SCAN+rVV10", "program": "dft"}, "notes": ["A learned potential took the relaxation's first steps, and DFT finished it. No distortion of lower symmetry was looked for, except any that an order of spins or orbitals brings, so the crystal may be unstable against one.", "The hull is built from a list of measured and predicted phases of these elements, in the same method. Most of those were relaxed by a learned potential and then loosely by DFT, which in a few left the potential's cell as it was.", "In our tests the cohesive energies of 22 transition metals missed by 0.4 eV per atom on average, and a compound carries its elements' errors in proportion.", "A label such as K1 counts that element's sites, in the structure's order.", "The formation energy is relative to bcc K, hcp Y (ferromagnetic in r²SCAN+rVV10, unlike the real metal; the moments lower that metal by about 40 meV per Y atom), fcc In and orthorhombic S₈.", "Our list of phases has no other structure of this formula, so none was compared.", "The gap in r²SCAN+rVV10 is typically 20 to 30% too narrow, by our tests."], "caution": "Some of these results are doubtful; see the notes after them.", "structure": {"cell": {"a": 7.981, "c": 21.827}, "sites": [["K", "3a", 0, 0, 0], ["K", "9e", 0.5, 0, 0], ["Y", "9d", 0.5, 0, 0.5], ["In", "3b", 0, 0, 0.5], ["S", "6c", 0, 0, 0.2349], ["S", "18h", 0.1633, 0.8367, 0.5676]], "relaxed_in": "r²SCAN+rVV10", "before_relaxation": {"source": "a calculated one from the Alexandria database", "space_group": "R-3m", "cell": {"a": 8.056, "c": 22.146}, "sites": [["K", "3a", 0, 0, 0], ["K", "9e", 0.5, 0, 0], ["Y", "9d", 0.5, 0, 0.5], ["In", "3b", 0, 0, 0.5], ["S", "6c", 0, 0, 0.2341], ["S", "18h", 0.164, 0.836, 0.567]]}}, "values": {"formation_energy_eV_per_atom": -1.922, "energy_above_hull_meV_per_atom": 23, "cohesive_energy_eV_per_atom": 4.67, "band_gap_eV": 1.74, "density_g_per_cm3": 3.29, "volume_Å3_per_atom": 25.09, "magnetic_order": "none", "dimensions_of_bonding": 3, "is_polar": false, "nearest_neighbours_Å": {"In–S": 2.7, "Y–S": 2.74, "K–S": 3.14}, "neighbours": {"K1": "6 S at 3.19 Å [KS₆ octahedron, angles 79 to 101°]", "K2": "6 S (4 at 3.14 and 2 at 3.15 Å) [KS₆ octahedron, angles 77 to 103°]", "Y": "6 S (2 at 2.74 and 4 at 2.76 Å) [YS₆ octahedron, angles 85 to 95°]", "In": "6 S at 2.70 Å [InS₆ octahedron]", "S1": "3 Y at 2.74 Å and 3 K at 3.15 Å", "S2": "1 In at 2.70 Å, 2 Y at 2.76 Å and 3 K (2 at 3.14 and 1 at 3.19 Å)"}, "shortest_distances_of_other_pairs_Å": {"K–K": 3.99, "Y–Y": 3.99, "Y–In": 3.99}, "lowest_mixture_of_other_formulas": [{"formula": "KYS2", "space_group": "R-3m", "share_of_atoms": 0.75, "formation_energy_eV_per_atom": -2.206, "structure_is_from": "the Materials Project"}, {"formula": "KInS2", "space_group": "C2/c", "share_of_atoms": 0.25, "formation_energy_eV_per_atom": -1.162, "structure_is_from": "the Materials Project"}], "energy_above_that_mixture_meV_per_atom": 23}, "notes_on_the_results": {"notes": ["Through its 6 S, Y shares edges with 4 Y and 2 In. Through its 6 S, In shares edges with 6 Y. That count leaves out K.", "No moments survive from a start with parallel spins.", "Whether the band gap is direct is left open, since the calculated cell is nearly 4 copies of a smaller one, whose bands it folds together."], "on_the_method": {"known_error": "On compounds with a large volume per atom in our tests, it missed measured formation enthalpies by 0.06 eV per atom and volumes by 1.7% on average. Its competing phases and elements may have used any of our builds. Put on one zero, their energies agreed within 0.13 meV per atom in nine of ten, but about one magnetic run in fifty ended in another state."}}, "run_times": {"relaxation_and_ground_state": ["The learned potential PET-MAD, first guess at the structure, which DFT may not use (16 atoms): 7 s on 4 vCPUs (AMD EPYC).", "r²SCAN+rVV10 single point, 2 runs (16 atoms): 11 s (3×3×3 k-mesh, spin-polarised) and 14 s (100 k-points) on 4 vCPUs (Intel Xeon).", "r²SCAN+rVV10 relaxation (16 atoms, 3×3×3 k-mesh, 5 steps): 6 s on 16 vCPUs (Intel Xeon).", "r²SCAN+rVV10 single point with band energies (16 atoms, 3×3×3 k-mesh, bands at 38 k-points): 6 s on 16 vCPUs (Intel Xeon).", "r²SCAN+rVV10 single point with band energies (16 atoms, 3×3×3 k-mesh, bands at 3 k-points): 7 s on 4 vCPUs (Intel Xeon).", "Together these used 5.8 vCPU-minutes."]}}